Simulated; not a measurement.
{"formula": "GdMo2Al4", "space_group": "I4/mmm", "property": "Bader charges", "method": {"name": "r²SCAN, with Bader's analysis of the density", "program": "our DFT code", "known_error": "In our tests on over 100 crystals, our DFT code's and VASP's mean charges of an element differed by 0.01 e in the median, and by about 0.3 e at most, in perchlorates, where our DFT code's match a calculation with all the electrons."}, "notes": ["A Bader charge is not an oxidation state: in a salt it's usually smaller, and in an alloy it also counts how the atoms share the space.", "Our own script averages the atoms' charges, and gives any maximum of the density on a bond between two like atoms of a non-metal or metalloid to those atoms.", "Electrons between the atoms, as in an electride, count as an atom's unless the density has a maximum there.", "The remaining notes are on the crystal's structure and ground state.", "r²SCAN can choose the wrong magnetic order in a metal."], "structure": {"cell": {"a": 6.739, "c": 5.337}, "sites": [["Gd", "2a", 0, 0, 0], ["Mo", "4d", 0, 0.5, 0.25], ["Al", "8h", 0.3058, 0.3058, 0]], "relaxed_in": "r²SCAN", "starting_structure": "a calculated one from the Open Quantum Materials Database"}, "values": {"mean_charges_e": {"Gd": 1.33, "Mo": -0.83, "Al": 0.08}, "mean_basin_volumes_Å3": {"Gd": 17.5, "Mo": 21.5, "Al": 15.2}}, "ground_state": {"method": "r²SCAN", "program": "our DFT code", "energy_above_hull_meV_per_atom": 27, "magnetic_order": "ferromagnetic"}, "run_times": {"this_property": ["Our DFT code, r²SCAN single point with Bader charges (7 atoms, 9×9×9 k-mesh, spin-polarised): 73 s on 4 vCPUs (AMD EPYC)."]}}